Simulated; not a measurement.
{"material": "RuAl on InGaAs₂(001)", "family": "semiconductors under one contact", "design": {"semiconductor": "InGaAs2", "face": "(001)", "contact": "RuAl"}, "name": "RuAl on InGaAs₂(001)", "semiconductor": "InGaAs2", "semiconductor_face": "(001)", "contact": "RuAl", "contact_structure": "CsCl type", "contact_space_group": "Pm-3m", "spin": "none, so any magnetic order is left out", "terminating_element": null, "segregated_element": null, "method": "Periodic cells of alternating semiconductor and contact, each with two interfaces and its own orientation of the contact, which takes the strain. The learned potential PET-MAD chose each cell's endings and arrangement. Our DFT code then relaxed all but the semiconductor's middle in r²SCAN (PAW, 480 eV). A barrier joins r²SCAN's Fermi level to the bulk's HSE06 band edges through the electrostatic potential in that middle, with spin–orbit coupling in the valence edge. It and the interface energy are means of the cell's two interfaces. The interface energy is against the bulk semiconductor and the strained contact, whose strain energy is the learned potential's, at the chemical potentials given, which are in the middle of any range that is left free, and against the pure element for any added atoms. That with no reservoir has each cell at the potentials that favour it least, of those that the two crystals allow with the difference between the two mixed elements held as given. A relaxation has settled once its forces are under 0.12 eV/Å and the next step promises under 0.03 eV, or once they are under 0.35 eV/Å and two steps have gained under 0.03 eV.", "check_against_measurements": {"summary": "The calculated electron barriers were compared with 84 published values, for cleanly laid metals and a few silicides on 16 semiconductors, and their difference between two semiconductors under one contact was 0.42 eV off (root mean square), or 0.38 eV without two partly finished cases. Diamond, SiC, GaN and ZnO were then set aside, as their barriers had been 0.6 to 1.2 eV off in separate checks of changing the contact, and on the other eleven it was 0.30 eV off, against 0.58 eV for predicting none, with barriers that were 0.16 eV too low on average, and nearly 0.4 eV on ZnS, ZnTe and CdTe. The difference between two contacts on one III–V crystal was worse than predicting none, and so was that between two nitrides or other such compounds on Si or Ge. On Ge, counting a later comparison, six of the seven contacts that were calculated under 0.35 eV measure 0.49 to 0.60. The ordered alloys, InAs, GaSb, AlSb, AlP, BP, BAs, BeTe, CdSe, the polar faces of CdS, compound contacts on any of these but Si and Ge, hole barriers, interface energies and the effect of changing the face are unchecked.", "properties": {"electron barrier": {"bar": "missed, with an error in a change of 0.42 eV, against a bar of 0.40 and 1.50 for predicting no change, once two partly finished cases are counted", "least_change_taken_as_resolved": "0.45 eV"}}, "failed": {"a barrier's change between two contacts on one III–V crystal": "an error in a change of 0.22 eV, against a bar of 0.40 and 0.17 for predicting no change", "a barrier's change between two nitrides or other such compounds on Si or Ge": "an error in a change of 0.36 eV, against a bar of 0.40 and 0.26 for predicting no change"}}, "notes": ["arsenic's chemical potential is against its layers as r²SCAN relaxed them, which lie much further apart than in grey arsenic", "every interface is clean and at 0 K; the search lets the outer 3 to 4 Å of each crystal mix, which for a reactive metal can take up most or all of the contact, as that may be only 11 Å thick", "the search is short and can miss the lowest arrangement, and the barriers have no image lowering or band bending", "the k-mesh is shifted to leave out the zone's centre, so states at a band's very edge aren't sampled; a negative barrier means that the Fermi level lies in the band, and its size is rough", "VASP supplied the band edges' small steps from the k-mesh to the true extrema, and the spin–orbit shift", "the two mixed elements' chemical potentials differ as the energies of formation of InAs and GaAs do, or as nearly as the contact allows", "InGaAs₂ is an ordered crystal, which stands for the alloy with equal parts"], "caution": "Some of these results are doubtful; see the notes after them.", "electron_barrier_eV": -0.02, "hole_barrier_eV": 0.54, "hse06_band_gap_eV": 0.52, "interface_energy_J_per_m2": 1.2, "interface_energy_with_no_reservoir_J_per_m2": 1.78, "values_are": "means over the cells", "cells_without_a_result": 0, "barrier_standard_error_eV": 0.07, "barrier_standard_error_is": "from the 0.14 eV by which such a contact's cells usually scatter", "chemical_potentials_against_the_elements_eV": {"In": -0.36, "Ga": -0.49, "As": -0.36, "Ru": -0.71, "Al": -0.71}, "cells": [{"contact_face": "(100)", "contact_strains_percent": [-1.5, -1.5], "area_angstrom2": 86.3, "formula": "Al50As40Ga16In20Ru40", "electron_barrier_eV": 0.14, "hole_barrier_eV": 0.38, "interface_energy_J_per_m2": 1.14, "k_mesh": [4, 4, 1], "largest_force_eV_per_angstrom": 0.096, "relaxation_settled": true, "thickest_mixed_layer_angstrom": 0.0, "contact_atoms": 90, "contact_atoms_over_3.6_angstrom_from_the_semiconductors": 68, "structure_from_the_learned_potential": {"lattice_angstrom": [[4.154, 8.308, 0.0], [-8.308, 4.154, 0.0], [1.831, 3.847, 37.32]], "species": ["Al", "Al", "Al", "Al", "Al", "Al", "Al", "Al", "Al", "Al", "Ru", "Ru", "Ru", "Ru", "Ru", "Ru", "Ru", "Ru", "Ru", "Ru", "Al", "Al", "Al", "Al", "Al", "Al", "Al", "Al", "Al", "Al", "As", "As", "As", "As", "As", "In", "In", "In", "In", "In", "As", "As", "As", "As", "As", "Ga", "Ga", "Ga", "Ga", "Ga", "As", "As", "As", "As", "As", "In", "In", "In", "In", "In", "As", "As", "As", "As", "As", "Ga", "Ga", "Ga", "Ga", "Ga", "As", "As", "As", "As", "As", "In", "In", "In", "In", "In", "As", "As", "As", "As", "As", "Ga", "Ga", "Ga", "Ga", "Ga", "As", "As", "As", "As", "As", "In", "In", "In", "In", "In", "As", "As", "As", "As", "As", "Ga", "Al", "Al", "Al", "Al", "Al", "Al", "Al", "Al", "Al", "Al", "Ru", "Ru", "Ru", "Ru", "Ru", "Ru", "Ru", "Ru", "Ru", "Ru", "Al", "Al", "Al", "Al", "Al", "Al", "Al", "Al", "Al", "Al", "Ru", "Ru", "Ru", "Ru", "Ru", "Ru", "Ru", "Ru", "Ru", "Ru", "Al", "Al", "Al", "Al", "Al", "Al", "Al", "Al", "Al", "Al", "Ru", "Ru", "Ru", "Ru", "Ru", "Ru", "Ru", "Ru", "Ru", "Ru"], "cartesian_positions_angstrom": [[-2.766, 6.62, -17.022], [-2.325, 9.568, -16.991], [0.158, 6.218, -17.027], [-5.25, 9.965, -17.012], [-5.69, 7.018, -16.986], [-0.269, 3.288, -16.98], [0.569, 9.14, -16.981], [-0.652, 0.404, -16.957], [-3.196, 3.71, -16.956], [-6.083, 4.139, -16.92], [-4.008, 8.294, -15.574], [-1.088, 7.871, -15.497], [-1.528, 4.987, -15.501], [1.369, 4.551, -15.474], [-3.603, 11.175, -15.388], [-1.918, 2.044, -15.422], [-4.412, 5.412, -15.392], [-7.354, 5.816, -15.354], [1.839, 7.45, -15.478], [-4.822, 2.459, -15.359], [0.147, 6.229, -14.188], [-5.652, 7.106, -14.06], [-2.758, 6.712, -14.088], [0.557, 9.076, -14.03], [-2.358, 9.471, -14.056], [-5.258, 9.865, -14.078], [-3.166, 3.751, -14.012], [-6.046, 4.137, -13.98], [-0.308, 3.363, -14.01], [-0.643, 0.35, -13.887], [1.837, 8.346, -11.998], [-1.757, 4.05, -11.976], [-6.888, 4.219, -11.736], [-5.282, 8.345, -11.817], [-2.808, 8.3, -11.777], [-2.141, 10.489, -10.218], [-2.046, 6.132, -10.318], [-6.16, 6.196, -10.228], [2.142, 6.302, -10.297], [-2.022, 2.043, -10.278], [0.009, 10.386, -8.716], [0.029, 6.228, -8.72], [-4.094, 6.187, -8.641], [0.03, 2.12, -8.646], [-4.174, 10.414, -8.578], [-4.155, 4.12, -7.281], [-4.152, 8.3, -7.278], [0.005, 0.045, -7.259], [-0.003, 4.17, -7.289], [0.002, 8.318, -7.332], [-6.224, 4.153, -5.913], [2.076, 4.15, -5.926], [2.063, 8.318, -5.931], [-2.074, 4.155, -5.924], [-2.063, 8.303, -5.939], [-2.077, 10.385, -4.323], [-6.231, 6.231, -4.323], [2.077, 6.231, -4.323], [-2.077, 2.077, -4.323], [-2.077, 6.231, -4.323], [-4.154, 2.077, -2.726], [-4.154, 6.231, -2.726], [-4.154, 10.385, -2.726], [0.0, 2.077, -2.726], [0.0, 6.231, -2.726], [-4.154, 4.154, -1.363], [-4.154, 8.308, -1.363], [0.0, 0.0, -1.363], [0.0, 4.154, -1.363], [0.0, 8.308, -1.363], [-6.231, 4.154, 0.0], [2.077, 4.154, 0.0], [2.077, 8.308, 0.0], [-2.077, 4.154, 0.0], [-2.077, 8.308, 0.0], [-2.077, 10.385, 1.597], [-6.231, 6.231, 1.597], [2.077, 6.231, 1.597], [-2.077, 2.077, 1.597], [-2.077, 6.231, 1.597], [-4.154, 2.077, 3.195], [-4.154, 6.231, 3.195], [-4.154, 10.385, 3.195], [0.0, 2.077, 3.195], [0.0, 6.231, 3.195], [-4.154, 4.154, 4.557], [-4.154, 8.308, 4.557], [0.0, 0.0, 4.557], [0.0, 4.154, 4.557], [0.0, 8.308, 4.557], [-6.201, 4.164, 5.907], [2.058, 4.152, 5.897], [2.056, 8.322, 5.937], [-2.081, 4.21, 5.965], [-2.066, 8.295, 5.936], [-6.149, 6.237, 7.49], [1.86, 6.208, 7.509], [-2.215, 2.126, 7.535], [-1.986, 10.413, 7.503], [-2.066, 6.267, 7.639], [-4.196, 10.29, 8.945], [0.046, 2.24, 9.049], [-0.02, 9.714, 9.156], [-4.176, 6.379, 9.244], [-0.02, 5.959, 9.554], [3.436, 8.339, 9.799], [-4.233, 7.962, 11.285], [-2.292, 1.815, 11.372], [-4.619, 5.106, 11.351], [-7.514, 5.633, 11.379], [-0.878, 10.482, 11.357], [-3.776, 10.729, 11.375], [1.08, 4.271, 11.405], [-1.269, 7.549, 11.412], [1.455, 7.098, 11.413], [-1.727, 4.688, 11.479], [3.214, 8.4, 12.526], [-6.32, 3.842, 12.68], [-2.552, 9.184, 12.754], [-5.898, 6.774, 12.782], [-5.52, 9.617, 12.783], [-0.534, 3.015, 12.837], [-2.976, 6.334, 12.824], [-3.415, 3.438, 12.807], [0.321, 8.803, 12.866], [-0.103, 5.9, 12.939], [-3.83, 10.903, 14.255], [-7.572, 5.471, 14.275], [-0.948, 10.499, 14.311], [-4.686, 5.079, 14.313], [1.614, 7.164, 14.329], [-2.161, 1.741, 14.324], [-4.241, 7.999, 14.329], [1.163, 4.225, 14.366], [-1.35, 7.581, 14.384], [-1.78, 4.654, 14.389], [0.326, 8.821, 15.836], [-0.089, 5.91, 15.856], [-0.508, 2.987, 15.836], [3.243, 8.4, 15.783], [-2.593, 9.244, 15.82], [-3.017, 6.324, 15.84], [-3.432, 3.408, 15.829], [-5.484, 9.654, 15.822], [-5.909, 6.731, 15.824], [-6.339, 3.832, 15.794], [-2.167, 1.749, 17.332], [1.576, 7.154, 17.331], [1.158, 4.247, 17.334], [-7.57, 5.494, 17.331], [-0.936, 10.474, 17.332], [-1.348, 7.572, 17.336], [-1.759, 4.664, 17.336], [-3.834, 10.894, 17.33], [-4.252, 7.988, 17.332], [-4.672, 5.075, 17.332], [0.314, 8.804, 18.836], [-0.094, 5.908, 18.852], [-0.504, 3.012, 18.839], [3.228, 8.394, 18.828], [-2.599, 9.222, 18.851], [-3.006, 6.332, 18.854], [-3.42, 3.419, 18.829], [-5.495, 9.637, 18.852], [-5.904, 6.748, 18.849], [-6.33, 3.832, 18.82]]}, "structure_relaxed_in_r2scan": {"lattice_angstrom": [[4.154, 8.308, 0.0], [-8.308, 4.154, 0.0], [1.83, 3.85, 37.361]], "species": ["Al", "Al", "Al", "Al", "Al", "Al", "Al", "Al", "Al", "Al", "Ru", "Ru", "Ru", "Ru", "Ru", "Ru", "Ru", "Ru", "Ru", "Ru", "Al", "Al", "Al", "Al", "Al", "Al", "Al", "Al", "Al", "Al", "As", "As", "As", "As", "As", "In", "In", "In", "In", "In", "As", "As", "As", "As", "As", "Ga", "Ga", "Ga", "Ga", "Ga", "As", "As", "As", "As", "As", "In", "In", "In", "In", "In", "As", "As", "As", "As", "As", "Ga", "Ga", "Ga", "Ga", "Ga", "As", "As", "As", "As", "As", "In", "In", "In", "In", "In", "As", "As", "As", "As", "As", "Ga", "Ga", "Ga", "Ga", "Ga", "As", "As", "As", "As", "As", "In", "In", "In", "In", "In", "As", "As", "As", "As", "As", "Ga", "Al", "Al", "Al", "Al", "Al", "Al", "Al", "Al", "Al", "Al", "Ru", "Ru", "Ru", "Ru", "Ru", "Ru", "Ru", "Ru", "Ru", "Ru", "Al", "Al", "Al", "Al", "Al", "Al", "Al", "Al", "Al", "Al", "Ru", "Ru", "Ru", "Ru", "Ru", "Ru", "Ru", "Ru", "Ru", "Ru", "Al", "Al", "Al", "Al", "Al", "Al", "Al", "Al", "Al", "Al", "Ru", "Ru", "Ru", "Ru", "Ru", "Ru", "Ru", "Ru", "Ru", "Ru"], "cartesian_positions_angstrom": [[-2.77, 6.614, -17.04], [-2.326, 9.558, -17.003], [0.163, 6.215, -17.039], [-5.254, 9.959, -17.032], [-5.694, 7.016, -16.998], [-0.268, 3.289, -16.992], [0.565, 9.136, -16.983], [-0.648, 0.398, -16.97], [-3.194, 3.703, -16.957], [-6.09, 4.136, -16.921], [-4.009, 8.289, -15.585], [-1.089, 7.859, -15.513], [-1.529, 4.98, -15.509], [1.374, 4.553, -15.493], [-3.613, 11.173, -15.406], [-1.908, 2.031, -15.419], [-4.412, 5.4, -15.403], [-7.362, 5.814, -15.373], [1.853, 7.464, -15.479], [-4.827, 2.457, -15.373], [0.155, 6.224, -14.204], [-5.65, 7.1, -14.071], [-2.769, 6.71, -14.117], [0.536, 9.076, -14.03], [-2.37, 9.466, -14.074], [-5.248, 9.853, -14.092], [-3.164, 3.736, -14.004], [-6.052, 4.133, -13.984], [-0.286, 3.364, -14.009], [-0.618, 0.348, -13.85], [1.784, 8.354, -11.974], [-1.729, 4.028, -11.952], [-6.871, 4.22, -11.722], [-5.27, 8.344, -11.783], [-2.803, 8.301, -11.741], [-2.145, 10.484, -10.211], [-2.057, 6.113, -10.315], [-6.146, 6.201, -10.226], [2.15, 6.309, -10.292], [-2.024, 2.035, -10.267], [0.007, 10.382, -8.695], [0.028, 6.222, -8.714], [-4.088, 6.176, -8.624], [0.04, 2.115, -8.636], [-4.175, 10.422, -8.566], [-4.153, 4.111, -7.272], [-4.154, 8.298, -7.281], [0.007, 0.05, -7.25], [-0.009, 4.165, -7.288], [0.002, 8.31, -7.331], [-6.222, 4.154, -5.906], [2.072, 4.15, -5.924], [2.062, 8.318, -5.925], [-2.076, 4.154, -5.915], [-2.063, 8.306, -5.936], [-2.077, 10.385, -4.323], [-6.231, 6.231, -4.323], [2.077, 6.231, -4.323], [-2.077, 2.077, -4.323], [-2.077, 6.231, -4.323], [-4.154, 2.077, -2.726], [-4.154, 6.231, -2.726], [-4.154, 10.385, -2.726], [0.0, 2.077, -2.726], [0.0, 6.231, -2.726], [-4.154, 4.154, -1.363], [-4.154, 8.308, -1.363], [0.0, 0.0, -1.363], [0.0, 4.154, -1.363], [0.0, 8.308, -1.363], [-6.231, 4.154, 0.0], [2.077, 4.154, 0.0], [2.077, 8.308, 0.0], [-2.077, 4.154, 0.0], [-2.077, 8.308, 0.0], [-2.077, 10.385, 1.597], [-6.231, 6.231, 1.597], [2.077, 6.231, 1.597], [-2.077, 2.077, 1.597], [-2.077, 6.231, 1.597], [-4.154, 2.077, 3.195], [-4.154, 6.231, 3.195], [-4.154, 10.385, 3.195], [0.0, 2.077, 3.195], [0.0, 6.231, 3.195], [-4.154, 4.154, 4.557], [-4.154, 8.308, 4.557], [0.0, 0.0, 4.557], [0.0, 4.154, 4.557], [0.0, 8.308, 4.557], [-6.205, 4.158, 5.888], [2.064, 4.161, 5.887], [2.06, 8.331, 5.94], [-2.078, 4.225, 5.955], [-2.068, 8.292, 5.93], [-6.151, 6.234, 7.464], [1.868, 6.215, 7.515], [-2.221, 2.144, 7.533], [-1.99, 10.41, 7.495], [-2.074, 6.276, 7.659], [-4.188, 10.278, 8.941], [0.054, 2.221, 9.023], [-0.026, 9.747, 9.137], [-4.203, 6.382, 9.226], [0.004, 5.94, 9.532], [3.473, 8.334, 9.8], [-4.228, 7.952, 11.275], [-2.31, 1.813, 11.402], [-4.627, 5.093, 11.332], [-7.493, 5.642, 11.385], [-0.889, 10.485, 11.347], [-3.779, 10.717, 11.383], [1.082, 4.261, 11.397], [-1.289, 7.542, 11.415], [1.443, 7.102, 11.408], [-1.738, 4.688, 11.49], [3.208, 8.401, 12.501], [-6.323, 3.841, 12.677], [-2.55, 9.176, 12.758], [-5.883, 6.779, 12.788], [-5.528, 9.607, 12.768], [-0.541, 3.012, 12.83], [-2.985, 6.327, 12.827], [-3.416, 3.437, 12.814], [0.302, 8.802, 12.877], [-0.101, 5.899, 12.943], [-3.839, 10.908, 14.235], [-7.577, 5.465, 14.258], [-0.959, 10.506, 14.304], [-4.693, 5.068, 14.306], [1.624, 7.171, 14.316], [-2.159, 1.732, 14.319], [-4.238, 7.998, 14.329], [1.163, 4.22, 14.361], [-1.364, 7.577, 14.389], [-1.778, 4.651, 14.39], [0.325, 8.821, 15.848], [-0.085, 5.914, 15.862], [-0.502, 2.983, 15.844], [3.245, 8.4, 15.798], [-2.602, 9.254, 15.835], [-3.023, 6.319, 15.853], [-3.435, 3.402, 15.842], [-5.483, 9.656, 15.828], [-5.912, 6.722, 15.836], [-6.346, 3.83, 15.813], [-2.167, 1.749, 17.349], [1.576, 7.155, 17.344], [1.159, 4.245, 17.343], [-7.573, 5.495, 17.351], [-0.936, 10.472, 17.35], [-1.35, 7.574, 17.345], [-1.758, 4.661, 17.344], [-3.841, 10.894, 17.347], [-4.257, 7.986, 17.34], [-4.673, 5.069, 17.347], [0.311, 8.798, 18.854], [-0.097, 5.908, 18.86], [-0.503, 3.02, 18.857], [3.226, 8.393, 18.838], [-2.608, 9.214, 18.861], [-3.007, 6.333, 18.865], [-3.419, 3.419, 18.84], [-5.498, 9.634, 18.863], [-5.898, 6.748, 18.857], [-6.332, 3.828, 18.834]]}}, {"contact_face": "(100)", "contact_strains_percent": [-1.5, -1.5], "area_angstrom2": 69.0, "formula": "Al40As28Ga14In14Ru32", "electron_barrier_eV": 0.02, "hole_barrier_eV": 0.5, "interface_energy_J_per_m2": 1.12, "k_mesh": [4, 4, 1], "largest_force_eV_per_angstrom": 0.079, "relaxation_settled": true, "thickest_mixed_layer_angstrom": 0.0, "contact_atoms": 72, "contact_atoms_over_3.6_angstrom_from_the_semiconductors": 56, "structure_from_the_learned_potential": {"lattice_angstrom": [[8.308, 0.0, 0.0], [0.0, 8.308, 0.0], [2.069, 2.074, 34.974]], "species": ["Al", "Al", "Al", "Al", "Al", "Al", "Al", "Al", "Ru", "Ru", "Ru", "Ru", "Ru", "Ru", "Ru", "Ru", "Al", "Al", "Al", "Al", "Al", "Al", "Al", "Al", "As", "As", "As", "As", "In", "In", "Ga", "Ga", "Ga", "Ga", "As", "As", "As", "As", "In", "In", "In", "In", "As", "As", "As", "As", "Ga", "Ga", "Ga", "Ga", "As", "As", "As", "As", "In", "In", "In", "In", "As", "As", "As", "As", "Ga", "Ga", "Ga", "Ga", "As", "As", "As", "As", "In", "In", "In", "In", "As", "As", "As", "As", "Ga", "Ga", "Al", "Al", "Al", "Al", "Al", "Al", "Al", "Al", "Ru", "Ru", "Ru", "Ru", "Ru", "Ru", "Ru", "Ru", "Al", "Al", "Al", "Al", "Al", "Al", "Al", "Al", "Ru", "Ru", "Ru", "Ru", "Ru", "Ru", "Ru", "Ru", "Al", "Al", "Al", "Al", "Al", "Al", "Al", "Al", "Ru", "Ru", "Ru", "Ru", "Ru", "Ru", "Ru", "Ru"], "cartesian_positions_angstrom": [[8.334, 2.077, -14.262], [8.334, 6.231, -14.264], [6.232, 4.154, -14.306], [6.232, -0.001, -14.307], [2.079, 4.155, -14.239], [2.079, 0.0, -14.239], [4.131, 2.077, -14.263], [4.131, 6.231, -14.264], [8.302, 4.154, -12.733], [8.302, -0.0, -12.734], [6.232, 6.231, -12.808], [6.232, 2.077, -12.808], [2.078, 2.078, -12.618], [4.162, 0.0, -12.735], [2.078, 6.232, -12.619], [4.162, 4.155, -12.734], [8.189, 2.078, -11.301], [8.189, 6.232, -11.301], [6.232, 4.154, -11.473], [6.232, -0.0, -11.473], [2.077, 4.156, -11.36], [2.077, 0.001, -11.361], [4.276, 2.079, -11.299], [4.275, 6.233, -11.3], [7.884, 6.233, -8.699], [7.884, 2.079, -8.698], [4.584, 6.236, -8.698], [4.585, 2.083, -8.696], [2.079, 2.072, -9.406], [2.08, 6.242, -9.406], [-0.073, 0.001, -7.314], [8.236, 4.156, -7.314], [4.236, 0.004, -7.311], [4.235, 4.159, -7.311], [6.236, 8.308, -5.862], [6.237, 4.154, -5.863], [2.082, -0.0, -5.99], [2.082, 4.154, -5.99], [6.231, 6.231, -4.323], [6.231, 2.077, -4.323], [2.077, 6.231, -4.323], [2.077, 2.077, -4.323], [0.0, 6.231, -2.726], [8.308, 2.077, -2.726], [4.154, 6.231, -2.726], [4.154, 2.077, -2.726], [0.0, 0.0, -1.363], [8.308, 4.154, -1.363], [4.154, 0.0, -1.363], [4.154, 4.154, -1.363], [6.231, 8.308, 0.0], [6.231, 4.154, 0.0], [2.077, 0.0, 0.0], [2.077, 4.154, 0.0], [6.231, 6.231, 1.597], [6.231, 2.077, 1.597], [2.077, 6.231, 1.597], [2.077, 2.077, 1.597], [0.0, 6.231, 3.195], [8.308, 2.077, 3.195], [4.154, 6.231, 3.195], [4.154, 2.077, 3.195], [0.0, 0.0, 4.557], [8.308, 4.154, 4.557], [4.154, 0.0, 4.557], [4.154, 4.154, 4.557], [6.231, 8.305, 5.942], [6.231, 4.145, 5.934], [2.077, -0.002, 5.971], [2.077, 4.147, 5.87], [2.07, 2.145, 7.528], [2.072, 6.154, 7.524], [6.225, 2.066, 7.546], [6.227, 6.23, 7.544], [4.152, 6.032, 9.153], [8.301, 2.251, 9.156], [4.15, 2.246, 9.155], [8.302, 6.034, 9.153], [3.495, 8.293, 9.761], [0.634, 8.297, 9.778], [4.146, 6.16, 11.704], [4.144, 2.136, 11.703], [0.0, 2.137, 11.704], [0.0, 6.159, 11.704], [2.074, 8.303, 11.846], [6.227, 8.303, 11.836], [6.227, 4.148, 11.882], [2.073, 4.148, 11.887], [-0.0, 8.302, 13.075], [4.148, 8.301, 13.08], [6.226, 6.222, 13.137], [6.226, 2.074, 13.137], [2.073, 2.085, 13.175], [2.073, 6.21, 13.175], [4.15, 4.147, 13.195], [-0.004, 4.147, 13.195], [2.073, 8.302, 14.682], [8.3, 6.241, 14.686], [8.3, 2.055, 14.686], [4.153, 2.056, 14.688], [4.154, 6.24, 14.688], [6.228, 8.302, 14.683], [6.226, 4.148, 14.714], [2.074, 4.148, 14.73], [4.151, 8.302, 16.181], [2.072, 6.23, 16.195], [4.151, 4.148, 16.203], [2.072, 2.067, 16.195], [-0.006, 8.302, 16.175], [6.226, 6.229, 16.187], [-0.006, 4.148, 16.196], [6.226, 2.068, 16.187], [6.223, 8.304, 17.698], [4.149, 6.229, 17.702], [6.223, 4.15, 17.703], [4.149, 2.07, 17.702], [2.075, 8.304, 17.7], [-0.006, 6.229, 17.696], [2.075, 4.15, 17.703], [-0.006, 2.07, 17.696], [4.149, 8.304, 19.226], [2.079, 6.227, 19.211], [4.149, 4.15, 19.23], [2.079, 2.072, 19.211], [-0.006, 8.304, 19.192], [6.218, 6.227, 19.209], [-0.005, 4.15, 19.196], [6.218, 2.072, 19.209]]}, "structure_relaxed_in_r2scan": {"lattice_angstrom": [[8.308, 0.0, 0.0], [0.0, 8.308, 0.0], [2.071, 2.072, 35.049]], "species": ["Al", "Al", "Al", "Al", "Al", "Al", "Al", "Al", "Ru", "Ru", "Ru", "Ru", "Ru", "Ru", "Ru", "Ru", "Al", "Al", "Al", "Al", "Al", "Al", "Al", "Al", "As", "As", "As", "As", "In", "In", "Ga", "Ga", "Ga", "Ga", "As", "As", "As", "As", "In", "In", "In", "In", "As", "As", "As", "As", "Ga", "Ga", "Ga", "Ga", "As", "As", "As", "As", "In", "In", "In", "In", "As", "As", "As", "As", "Ga", "Ga", "Ga", "Ga", "As", "As", "As", "As", "In", "In", "In", "In", "As", "As", "As", "As", "Ga", "Ga", "Al", "Al", "Al", "Al", "Al", "Al", "Al", "Al", "Ru", "Ru", "Ru", "Ru", "Ru", "Ru", "Ru", "Ru", "Al", "Al", "Al", "Al", "Al", "Al", "Al", "Al", "Ru", "Ru", "Ru", "Ru", "Ru", "Ru", "Ru", "Ru", "Al", "Al", "Al", "Al", "Al", "Al", "Al", "Al", "Ru", "Ru", "Ru", "Ru", "Ru", "Ru", "Ru", "Ru"], "cartesian_positions_angstrom": [[8.345, 2.078, -14.273], [8.342, 6.232, -14.276], [6.232, 4.157, -14.324], [6.232, -0.003, -14.325], [2.078, 4.156, -14.244], [2.078, -0.002, -14.244], [4.121, 2.078, -14.277], [4.122, 6.231, -14.276], [8.301, 4.158, -12.761], [8.3, -0.002, -12.763], [6.233, 6.232, -12.839], [6.232, 2.077, -12.847], [2.079, 2.078, -12.624], [4.164, -0.001, -12.764], [2.076, 6.231, -12.61], [4.163, 4.156, -12.762], [8.188, 2.078, -11.337], [8.185, 6.232, -11.327], [6.231, 4.152, -11.505], [6.231, 0.003, -11.506], [2.079, 4.151, -11.367], [2.079, 0.004, -11.37], [4.276, 2.078, -11.336], [4.279, 6.232, -11.331], [7.884, 6.231, -8.69], [7.876, 2.08, -8.695], [4.583, 6.232, -8.693], [4.588, 2.08, -8.696], [2.077, 2.053, -9.413], [2.078, 6.256, -9.418], [-0.072, 0.003, -7.313], [8.239, 4.154, -7.313], [4.231, 0.004, -7.313], [4.229, 4.154, -7.313], [6.233, 8.308, -5.857], [6.233, 4.155, -5.858], [2.079, -0.0, -5.983], [2.079, 4.155, -5.983], [6.231, 6.231, -4.323], [6.231, 2.077, -4.323], [2.077, 6.231, -4.323], [2.077, 2.077, -4.323], [0.0, 6.231, -2.726], [8.308, 2.077, -2.726], [4.154, 6.231, -2.726], [4.154, 2.077, -2.726], [0.0, 0.0, -1.363], [8.308, 4.154, -1.363], [4.154, 0.0, -1.363], [4.154, 4.154, -1.363], [6.231, 8.308, 0.0], [6.231, 4.154, 0.0], [2.077, 0.0, 0.0], [2.077, 4.154, 0.0], [6.231, 6.231, 1.597], [6.231, 2.077, 1.597], [2.077, 6.231, 1.597], [2.077, 2.077, 1.597], [0.0, 6.231, 3.195], [8.308, 2.077, 3.195], [4.154, 6.231, 3.195], [4.154, 2.077, 3.195], [0.0, 0.0, 4.557], [8.308, 4.154, 4.557], [4.154, 0.0, 4.557], [4.154, 4.154, 4.557], [6.231, 8.306, 5.93], [6.231, 4.152, 5.932], [2.076, -0.002, 5.968], [2.076, 4.151, 5.866], [2.072, 2.147, 7.527], [2.072, 6.156, 7.525], [6.228, 2.06, 7.546], [6.227, 6.243, 7.547], [4.153, 6.027, 9.141], [8.3, 2.269, 9.143], [4.154, 2.266, 9.141], [8.301, 6.025, 9.142], [3.522, 8.3, 9.775], [0.612, 8.301, 9.785], [4.146, 6.158, 11.71], [4.146, 2.14, 11.71], [-0.002, 2.141, 11.714], [-0.002, 6.157, 11.714], [2.074, 8.304, 11.848], [6.226, 8.303, 11.832], [6.227, 4.149, 11.881], [2.072, 4.149, 11.89], [-0.002, 8.303, 13.057], [4.148, 8.303, 13.061], [6.225, 6.22, 13.131], [6.225, 2.078, 13.132], [2.074, 2.09, 13.167], [2.074, 6.208, 13.168], [4.15, 4.149, 13.199], [-0.005, 4.149, 13.203], [2.074, 8.304, 14.661], [8.3, 6.25, 14.669], [8.3, 2.048, 14.669], [4.153, 2.051, 14.672], [4.153, 6.247, 14.672], [6.226, 8.303, 14.656], [6.223, 4.149, 14.7], [2.076, 4.149, 14.716], [4.153, 8.303, 16.2], [2.074, 6.234, 16.211], [4.151, 4.149, 16.234], [2.074, 2.065, 16.211], [-0.008, 8.303, 16.183], [6.224, 6.227, 16.205], [-0.007, 4.149, 16.214], [6.224, 2.071, 16.204], [6.226, 8.304, 17.713], [4.15, 6.228, 17.724], [6.225, 4.149, 17.724], [4.15, 2.07, 17.724], [2.073, 8.304, 17.716], [-0.006, 6.229, 17.713], [2.074, 4.15, 17.721], [-0.006, 2.069, 17.713], [4.148, 8.304, 19.249], [2.08, 6.226, 19.234], [4.15, 4.15, 19.259], [2.08, 2.073, 19.233], [-0.003, 8.303, 19.206], [6.218, 6.229, 19.232], [-0.005, 4.149, 19.217], [6.218, 2.07, 19.232]]}}, {"contact_face": "(110)", "contact_strains_percent": [4.5, -1.5], "area_angstrom2": 51.8, "formula": "Al29As25Ga11In12Ru28", "electron_barrier_eV": -0.16, "hole_barrier_eV": 0.68, "interface_energy_J_per_m2": 1.33, "depth_of_the_deepest_atom_whose_bonding_differs_from_the_bulks_angstrom": 4.5, "k_mesh": [6, 4, 1], "largest_force_eV_per_angstrom": 0.102, "relaxation_settled": true, "thickest_mixed_layer_angstrom": 0.2, "contact_atoms": 57, "contact_atoms_over_3.6_angstrom_from_the_semiconductors": 40, "structure_from_the_learned_potential": {"lattice_angstrom": [[4.154, 4.154, 0.0], [-8.308, 4.154, 0.0], [-3.236, 1.971, 37.953]], "species": ["Ru", "Ru", "Ru", "Al", "Ru", "Al", "Al", "Al", "Al", "Al", "Al", "Al", "Ru", "Ru", "Ru", "Ru", "As", "As", "As", "Al", "In", "In", "As", "As", "As", "In", "Ga", "Ga", "Ga", "As", "As", "As", "In", "In", "In", "As", "As", "As", "Ga", "Ga", "Ga", "As", "As", "As", "In", "In", "In", "As", "As", "As", "Ga", "Ga", "Ga", "As", "As", "As", "In", "In", "In", "Ga", "As", "Ga", "As", "As", "As", "Ru", "Ru", "Ru", "Ru", "Al", "Al", "Al", "Al", "Al", "Al", "Al", "Al", "Ru", "Ru", "Ru", "Ru", "Ru", "Al", "Ru", "Al", "Ru", "Al", "Ru", "Al", "Ru", "Al", "Ru", "Al", "Ru", "Al", "Ru", "Al", "Ru", "Al", "Ru", "Al", "Ru", "Al", "Ru", "Al"], "cartesian_positions_angstrom": [[-3.158, 2.752, -15.537], [-6.271, 5.888, -15.509], [-4.205, 7.955, -15.506], [-3.662, 5.363, -15.482], [-1.077, 4.827, -15.527], [-5.76, 3.276, -15.478], [-0.566, 2.242, -15.452], [1.511, 4.31, -15.435], [-7.345, 4.87, -13.569], [-5.177, 6.87, -13.522], [-2.182, 3.767, -13.554], [-0.032, 5.905, -13.54], [-4.733, 4.308, -13.313], [0.392, 3.344, -13.179], [-1.645, 1.206, -13.155], [-2.531, 6.344, -13.244], [-6.348, 3.973, -11.446], [-1.118, 4.732, -11.506], [2.107, 3.655, -11.422], [0.03, 1.674, -11.322], [-3.956, 5.701, -11.131], [-2.955, 2.426, -10.932], [-0.392, 6.359, -8.798], [-0.431, 2.061, -8.774], [-3.711, 6.185, -8.544], [-6.222, 6.531, -8.959], [-4.076, 4.048, -7.266], [0.044, 0.089, -7.271], [-0.064, 4.334, -7.42], [-6.188, 4.18, -5.918], [2.046, 4.131, -5.996], [-2.027, 4.143, -5.905], [-2.077, 6.231, -4.323], [2.077, 2.077, -4.323], [-2.077, 2.077, -4.323], [0.0, 6.231, -2.726], [-4.154, 6.231, -2.726], [0.0, 2.077, -2.726], [-4.154, 4.154, -1.363], [0.0, 0.0, -1.363], [0.0, 4.154, -1.363], [-6.231, 4.154, 0.0], [2.077, 4.154, 0.0], [-2.077, 4.154, 0.0], [-2.077, 6.231, 1.597], [2.077, 2.077, 1.597], [-2.077, 2.077, 1.597], [0.0, 6.231, 3.195], [-4.154, 6.231, 3.195], [0.0, 2.077, 3.195], [-4.154, 4.154, 4.557], [0.0, 0.0, 4.557], [0.0, 4.154, 4.557], [-6.232, 4.291, 6.013], [2.074, 4.098, 5.949], [-2.078, 4.192, 5.918], [-1.721, 2.086, 7.388], [-1.879, 6.302, 7.471], [2.117, 2.198, 7.878], [-1.078, 5.72, 9.87], [0.797, 3.765, 9.92], [-1.24, 1.705, 9.907], [-3.219, 3.604, 9.946], [-4.17, 6.924, 9.996], [-6.552, 4.645, 10.095], [2.499, 4.135, 11.705], [-2.829, 5.318, 11.718], [0.44, 2.077, 11.737], [-4.898, 3.25, 11.757], [-2.231, 2.647, 12.086], [-0.181, 4.75, 12.106], [-5.343, 5.782, 12.146], [-7.443, 3.69, 12.236], [1.39, 3.186, 14.005], [-3.793, 4.216, 14.004], [-0.687, 1.106, 14.02], [-1.721, 6.293, 14.027], [-3.278, 1.623, 14.049], [-1.206, 3.697, 14.051], [-6.387, 4.746, 14.134], [-4.329, 6.808, 14.136], [-2.757, 5.249, 16.151], [-2.24, 2.658, 16.163], [2.426, 4.222, 16.146], [-5.358, 5.773, 16.214], [-4.829, 3.172, 16.151], [-0.164, 4.737, 16.162], [0.35, 2.147, 16.148], [-7.432, 3.699, 16.201], [-4.317, 6.812, 18.27], [-3.799, 4.215, 18.263], [-3.28, 1.62, 18.255], [1.393, 3.178, 18.254], [-6.396, 4.732, 18.271], [-1.721, 6.292, 18.259], [-1.204, 3.696, 18.255], [-0.684, 1.102, 18.252], [2.428, 4.221, 20.36], [-5.354, 5.774, 20.342], [-4.836, 3.169, 20.372], [-0.163, 4.733, 20.339], [0.354, 2.138, 20.36], [-7.439, 3.69, 20.342], [-2.755, 5.247, 20.372], [-2.24, 2.658, 20.346]]}, "structure_relaxed_in_r2scan": {"lattice_angstrom": [[4.154, 4.154, 0.0], [-8.308, 4.154, 0.0], [-3.247, 1.996, 37.937]], "species": ["Ru", "Ru", "Ru", "Al", "Ru", "Al", "Al", "Al", "Al", "Al", "Al", "Al", "Ru", "Ru", "Ru", "Ru", "As", "As", "As", "Al", "In", "In", "As", "As", "As", "In", "Ga", "Ga", "Ga", "As", "As", "As", "In", "In", "In", "As", "As", "As", "Ga", "Ga", "Ga", "As", "As", "As", "In", "In", "In", "As", "As", "As", "Ga", "Ga", "Ga", "As", "As", "As", "In", "In", "In", "Ga", "As", "Ga", "As", "As", "As", "Ru", "Ru", "Ru", "Ru", "Al", "Al", "Al", "Al", "Al", "Al", "Al", "Al", "Ru", "Ru", "Ru", "Ru", "Ru", "Al", "Ru", "Al", "Ru", "Al", "Ru", "Al", "Ru", "Al", "Ru", "Al", "Ru", "Al", "Ru", "Al", "Ru", "Al", "Ru", "Al", "Ru", "Al", "Ru", "Al"], "cartesian_positions_angstrom": [[-3.145, 2.731, -15.552], [-6.252, 5.866, -15.505], [-4.191, 7.942, -15.498], [-3.647, 5.345, -15.419], [-1.06, 4.809, -15.517], [-5.746, 3.256, -15.434], [-0.55, 2.223, -15.423], [1.527, 4.285, -15.419], [-7.325, 4.856, -13.56], [-5.168, 6.85, -13.518], [-2.163, 3.737, -13.57], [0.001, 5.883, -13.557], [-4.72, 4.28, -13.264], [0.376, 3.336, -13.177], [-1.625, 1.18, -13.182], [-2.475, 6.289, -13.191], [-6.392, 3.987, -11.394], [-1.097, 4.744, -11.492], [2.088, 3.698, -11.407], [-0.019, 1.669, -11.323], [-4.008, 5.742, -11.118], [-3.052, 2.554, -10.996], [-0.388, 6.35, -8.786], [-0.469, 2.062, -8.773], [-3.758, 6.178, -8.524], [-6.257, 6.591, -9.001], [-4.09, 4.043, -7.254], [0.046, 0.086, -7.284], [-0.058, 4.327, -7.42], [-6.194, 4.174, -5.909], [2.06, 4.14, -5.98], [-2.024, 4.148, -5.899], [-2.077, 6.231, -4.323], [2.077, 2.077, -4.323], [-2.077, 2.077, -4.323], [0.0, 6.231, -2.726], [-4.154, 6.231, -2.726], [0.0, 2.077, -2.726], [-4.154, 4.154, -1.363], [0.0, 0.0, -1.363], [0.0, 4.154, -1.363], [-6.231, 4.154, 0.0], [2.077, 4.154, 0.0], [-2.077, 4.154, 0.0], [-2.077, 6.231, 1.597], [2.077, 2.077, 1.597], [-2.077, 2.077, 1.597], [0.0, 6.231, 3.195], [-4.154, 6.231, 3.195], [0.0, 2.077, 3.195], [-4.154, 4.154, 4.557], [0.0, 0.0, 4.557], [0.0, 4.154, 4.557], [-6.233, 4.266, 5.989], [2.077, 4.091, 5.922], [-2.065, 4.162, 5.911], [-1.561, 2.047, 7.386], [-1.893, 6.278, 7.49], [2.025, 2.182, 7.841], [-1.093, 5.702, 9.885], [0.793, 3.773, 9.918], [-1.261, 1.747, 9.932], [-3.221, 3.637, 9.914], [-4.197, 6.925, 10.014], [-6.526, 4.645, 10.12], [2.513, 4.134, 11.706], [-2.839, 5.341, 11.736], [0.463, 2.053, 11.734], [-4.935, 3.274, 11.749], [-2.262, 2.675, 12.081], [-0.18, 4.754, 12.112], [-5.343, 5.789, 12.182], [-7.447, 3.683, 12.274], [1.383, 3.192, 13.97], [-3.799, 4.211, 13.975], [-0.695, 1.116, 13.972], [-1.715, 6.297, 13.99], [-3.28, 1.626, 14.045], [-1.209, 3.701, 14.044], [-6.39, 4.752, 14.156], [-4.336, 6.811, 14.17], [-2.756, 5.252, 16.13], [-2.243, 2.66, 16.155], [2.424, 4.227, 16.13], [-5.362, 5.769, 16.233], [-4.832, 3.172, 16.136], [-0.165, 4.739, 16.156], [0.345, 2.15, 16.128], [-7.429, 3.705, 16.218], [-4.318, 6.814, 18.27], [-3.797, 4.219, 18.252], [-3.279, 1.623, 18.25], [1.394, 3.178, 18.252], [-6.394, 4.732, 18.279], [-1.724, 6.29, 18.252], [-1.2, 3.692, 18.249], [-0.68, 1.1, 18.251], [2.422, 4.226, 20.372], [-5.346, 5.782, 20.335], [-4.83, 3.173, 20.371], [-0.161, 4.735, 20.332], [0.36, 2.143, 20.37], [-7.441, 3.687, 20.332], [-2.749, 5.24, 20.373], [-2.234, 2.657, 20.34]]}}, {"contact_face": "(100)", "contact_strains_percent": [3.8, 3.8], "area_angstrom2": 86.3, "formula": "Al45As35Ga17In17Ru36", "electron_barrier_eV": -0.09, "hole_barrier_eV": 0.61, "interface_energy_J_per_m2": 1.2, "rough_electron_barriers_at_the_semiconductors_upper_and_lower_faces_from_the_field_in_its_middle_eV": [0.11, -0.29], "depth_of_the_deepest_atom_whose_bonding_differs_from_the_bulks_angstrom": 5.7, "k_mesh": [4, 4, 1], "largest_force_eV_per_angstrom": 0.113, "relaxation_settled": true, "thickest_mixed_layer_angstrom": 1.6, "contact_atoms": 81, "contact_atoms_over_3.6_angstrom_from_the_semiconductors": 53, "structure_from_the_learned_potential": {"lattice_angstrom": [[4.154, 8.308, 0.0], [-8.308, 4.154, 0.0], [-1.752, -1.868, 33.829]], "species": ["Al", "Al", "Al", "Al", "Al", "Al", "Al", "Al", "Al", "Ru", "Ru", "Ru", "Ru", "Ru", "Ru", "Ru", "Ru", "Ru", "Al", "Al", "Al", "Al", "Al", "Al", "Al", "Al", "Al", "As", "As", "As", "As", "As", "In", "In", "Al", "Ga", "Ga", "Ga", "Ga", "Ga", "As", "As", "As", "As", "As", "In", "In", "In", "In", "In", "As", "As", "As", "As", "As", "Ga", "Ga", "Ga", "Ga", "Ga", "As", "As", "As", "As", "As", "In", "In", "In", "In", "In", "As", "As", "As", "As", "As", "Ga", "Ga", "Ga", "Ga", "Ga", "As", "As", "As", "As", "As", "In", "In", "In", "In", "In", "As", "As", "As", "As", "As", "Ga", "Al", "Al", "Al", "Al", "Al", "Al", "Al", "Al", "Ga", "Ru", "Ru", "Ru", "Ru", "Ru", "Ru", "Ru", "Ru", "Ru", "Al", "Al", "Al", "Al", "Al", "Al", "Al", "Al", "Al", "Ru", "Ru", "Ru", "Ru", "Ru", "Ru", "Ru", "Ru", "Ru", "Al", "Al", "Al", "Al", "Al", "Al", "Al", "Al", "Al", "Ru", "Ru", "Ru", "Ru", "Ru", "Ru", "Ru", "Ru", "Ru"], "cartesian_positions_angstrom": [[-1.852, 6.626, -14.041], [-3.24, 10.786, -14.053], [-5.994, 5.296, -13.995], [-4.615, 8.009, -14.012], [-0.45, 9.42, -14.083], [-3.225, 3.895, -14.067], [-5.977, 12.174, -14.061], [-7.379, 9.398, -14.023], [-8.734, 6.631, -14.013], [-3.876, 5.956, -12.357], [-5.285, 3.185, -12.585], [-2.458, 8.699, -12.523], [-5.35, 10.092, -12.463], [0.226, 7.388, -12.566], [-8.089, 4.541, -12.443], [-1.179, 4.56, -12.536], [-2.54, 1.796, -12.566], [-6.727, 7.327, -12.33], [-1.715, 6.645, -11.186], [-4.501, 8.1, -11.312], [-5.976, 5.126, -11.253], [-7.521, 9.501, -11.267], [-3.232, 3.814, -11.297], [-6.075, 12.218, -11.31], [-0.42, 9.491, -11.194], [-3.119, 10.69, -11.345], [-8.912, 6.661, -11.201], [-6.493, 7.038, -9.737], [-0.369, 2.618, -8.62], [-4.125, 12.073, -9.588], [-0.102, 6.294, -8.826], [-4.522, 1.943, -8.732], [-3.807, 6.227, -9.086], [2.669, 5.697, -9.128], [-2.7, 10.577, -7.972], [-4.042, 4.112, -7.54], [-4.001, 8.372, -7.384], [-0.046, 0.589, -7.28], [-0.094, 4.498, -7.141], [0.055, 8.295, -7.358], [-6.204, 4.139, -6.109], [2.129, 4.164, -5.975], [2.104, 8.319, -5.971], [-2.166, 4.162, -5.889], [-1.985, 8.286, -5.902], [-2.077, 10.385, -4.323], [-6.231, 6.231, -4.323], [2.077, 6.231, -4.323], [-2.077, 2.077, -4.323], [-2.077, 6.231, -4.323], [-4.154, 2.077, -2.726], [-4.154, 6.231, -2.726], [-4.154, 10.385, -2.726], [0.0, 2.077, -2.726], [0.0, 6.231, -2.726], [-4.154, 4.154, -1.363], [-4.154, 8.308, -1.363], [0.0, 0.0, -1.363], [0.0, 4.154, -1.363], [0.0, 8.308, -1.363], [-6.231, 4.154, 0.0], [2.077, 4.154, 0.0], [2.077, 8.308, 0.0], [-2.077, 4.154, 0.0], [-2.077, 8.308, 0.0], [-2.077, 10.385, 1.597], [-6.231, 6.231, 1.597], [2.077, 6.231, 1.597], [-2.077, 2.077, 1.597], [-2.077, 6.231, 1.597], [-4.154, 2.077, 3.195], [-4.154, 6.231, 3.195], [-4.154, 10.385, 3.195], [0.0, 2.077, 3.195], [0.0, 6.231, 3.195], [-4.154, 4.154, 4.557], [-4.154, 8.308, 4.557], [0.0, 0.0, 4.557], [0.0, 4.154, 4.557], [0.0, 8.308, 4.557], [-6.256, 4.219, 5.987], [2.106, 4.106, 5.959], [2.098, 8.335, 5.884], [-2.078, 4.126, 5.939], [-2.101, 8.269, 5.888], [2.219, 6.263, 7.423], [-2.215, 10.349, 7.43], [-2.184, 6.212, 7.512], [-1.97, 2.045, 7.545], [-6.218, 6.269, 7.74], [0.069, 6.086, 8.846], [-4.231, 2.218, 8.9], [-4.172, 10.319, 9.231], [-0.069, 1.914, 9.458], [-4.04, 6.376, 9.481], [-0.049, 8.287, 9.811], [-4.939, 8.954, 11.221], [-3.581, 11.7, 11.22], [-3.61, 4.701, 11.263], [-6.35, 6.158, 11.283], [-0.773, 3.474, 11.271], [0.528, 6.014, 11.282], [-0.801, 10.461, 11.292], [-2.271, 7.506, 11.318], [2.002, 8.946, 11.376], [-0.152, 8.234, 12.396], [-4.296, 6.854, 12.504], [-0.106, 1.319, 12.5], [2.634, 6.839, 12.546], [-2.88, 9.632, 12.549], [1.314, 4.074, 12.568], [-5.698, 4.103, 12.568], [-2.853, 2.72, 12.586], [-1.545, 5.445, 12.593], [-4.95, 8.93, 14.061], [0.56, 6.172, 14.065], [-3.603, 11.703, 14.059], [-0.804, 10.306, 14.066], [-2.2, 7.556, 14.067], [-3.61, 4.778, 14.082], [-0.79, 3.386, 14.081], [1.95, 8.918, 14.087], [-6.354, 6.162, 14.088], [-2.891, 9.627, 15.474], [-0.125, 8.237, 15.456], [2.644, 6.849, 15.481], [-4.278, 6.856, 15.465], [-1.509, 5.47, 15.488], [1.264, 4.087, 15.487], [-5.67, 4.079, 15.491], [-2.892, 2.695, 15.488], [-0.123, 1.31, 15.471], [-3.597, 11.71, 16.938], [-0.82, 10.321, 16.928], [1.969, 8.923, 16.937], [-4.976, 8.932, 16.93], [-2.21, 7.55, 16.923], [0.581, 6.158, 16.932], [-6.364, 6.156, 16.937], [-3.602, 4.773, 16.933], [-0.808, 3.376, 16.934], [-2.902, 9.633, 18.363], [-0.118, 8.239, 18.36], [2.651, 6.855, 18.409], [-4.289, 6.846, 18.375], [-1.511, 5.459, 18.362], [1.255, 4.071, 18.397], [-5.677, 4.088, 18.417], [-2.891, 2.693, 18.378], [-0.123, 1.315, 18.422]]}, "structure_relaxed_in_r2scan": {"lattice_angstrom": [[4.154, 8.308, 0.0], [-8.308, 4.154, 0.0], [-1.748, -1.861, 33.854]], "species": ["Al", "Al", "Al", "Al", "Al", "Al", "Al", "Al", "Al", "Ru", "Ru", "Ru", "Ru", "Ru", "Ru", "Ru", "Ru", "Ru", "Al", "Al", "Al", "Al", "Al", "Al", "Al", "Al", "Al", "As", "As", "As", "As", "As", "In", "In", "Al", "Ga", "Ga", "Ga", "Ga", "Ga", "As", "As", "As", "As", "As", "In", "In", "In", "In", "In", "As", "As", "As", "As", "As", "Ga", "Ga", "Ga", "Ga", "Ga", "As", "As", "As", "As", "As", "In", "In", "In", "In", "In", "As", "As", "As", "As", "As", "Ga", "Ga", "Ga", "Ga", "Ga", "As", "As", "As", "As", "As", "In", "In", "In", "In", "In", "As", "As", "As", "As", "As", "Ga", "Al", "Al", "Al", "Al", "Al", "Al", "Al", "Al", "Ga", "Ru", "Ru", "Ru", "Ru", "Ru", "Ru", "Ru", "Ru", "Ru", "Al", "Al", "Al", "Al", "Al", "Al", "Al", "Al", "Al", "Ru", "Ru", "Ru", "Ru", "Ru", "Ru", "Ru", "Ru", "Ru", "Al", "Al", "Al", "Al", "Al", "Al", "Al", "Al", "Al", "Ru", "Ru", "Ru", "Ru", "Ru", "Ru", "Ru", "Ru", "Ru"], "cartesian_positions_angstrom": [[-1.852, 6.622, -14.028], [-3.237, 10.792, -14.022], [-5.996, 5.296, -13.956], [-4.616, 8.004, -13.987], [-0.445, 9.434, -14.074], [-3.228, 3.891, -14.058], [-5.965, 12.173, -14.034], [-7.372, 9.388, -14.009], [-8.717, 6.62, -13.981], [-3.86, 5.973, -12.317], [-5.28, 3.182, -12.582], [-2.446, 8.689, -12.542], [-5.349, 10.084, -12.453], [0.222, 7.391, -12.574], [-8.087, 4.526, -12.368], [-1.176, 4.566, -12.538], [-2.538, 1.803, -12.566], [-6.707, 7.311, -12.31], [-1.689, 6.658, -11.179], [-4.488, 8.116, -11.296], [-5.941, 5.098, -11.208], [-7.53, 9.496, -11.288], [-3.23, 3.804, -11.316], [-6.109, 12.218, -11.313], [-0.42, 9.498, -11.188], [-3.094, 10.653, -11.328], [-8.92, 6.691, -11.194], [-6.481, 7.015, -9.708], [-0.387, 2.632, -8.61], [-4.071, 12.156, -9.643], [-0.174, 6.318, -8.783], [-4.572, 1.925, -8.719], [-3.726, 6.183, -9.112], [2.675, 5.768, -9.246], [-2.787, 10.572, -8.111], [-4.061, 4.095, -7.541], [-4.035, 8.325, -7.408], [-0.023, 0.623, -7.276], [-0.093, 4.508, -7.145], [0.019, 8.306, -7.312], [-6.202, 4.142, -6.094], [2.118, 4.165, -5.976], [2.109, 8.318, -5.973], [-2.172, 4.156, -5.88], [-2.012, 8.289, -5.879], [-2.077, 10.385, -4.323], [-6.231, 6.231, -4.323], [2.077, 6.231, -4.323], [-2.077, 2.077, -4.323], [-2.077, 6.231, -4.323], [-4.154, 2.077, -2.726], [-4.154, 6.231, -2.726], [-4.154, 10.385, -2.726], [0.0, 2.077, -2.726], [0.0, 6.231, -2.726], [-4.154, 4.154, -1.363], [-4.154, 8.308, -1.363], [0.0, 0.0, -1.363], [0.0, 4.154, -1.363], [0.0, 8.308, -1.363], [-6.231, 4.154, 0.0], [2.077, 4.154, 0.0], [2.077, 8.308, 0.0], [-2.077, 4.154, 0.0], [-2.077, 8.308, 0.0], [-2.077, 10.385, 1.597], [-6.231, 6.231, 1.597], [2.077, 6.231, 1.597], [-2.077, 2.077, 1.597], [-2.077, 6.231, 1.597], [-4.154, 2.077, 3.195], [-4.154, 6.231, 3.195], [-4.154, 10.385, 3.195], [0.0, 2.077, 3.195], [0.0, 6.231, 3.195], [-4.154, 4.154, 4.557], [-4.154, 8.308, 4.557], [0.0, 0.0, 4.557], [0.0, 4.154, 4.557], [0.0, 8.308, 4.557], [-6.253, 4.219, 5.973], [2.099, 4.11, 5.948], [2.09, 8.345, 5.863], [-2.079, 4.132, 5.929], [-2.096, 8.262, 5.868], [2.244, 6.279, 7.42], [-2.236, 10.337, 7.424], [-2.162, 6.222, 7.522], [-1.99, 2.045, 7.541], [-6.224, 6.27, 7.751], [0.088, 6.076, 8.822], [-4.25, 2.204, 8.859], [-4.164, 10.317, 9.213], [-0.098, 1.951, 9.424], [-4.025, 6.329, 9.451], [-0.058, 8.278, 9.778], [-4.942, 8.976, 11.237], [-3.586, 11.685, 11.228], [-3.617, 4.695, 11.259], [-6.351, 6.163, 11.303], [-0.754, 3.48, 11.263], [0.525, 5.996, 11.27], [-0.784, 10.486, 11.275], [-2.279, 7.489, 11.32], [2.025, 8.959, 11.367], [-0.152, 8.239, 12.349], [-4.289, 6.856, 12.536], [-0.102, 1.323, 12.534], [2.62, 6.847, 12.572], [-2.862, 9.63, 12.571], [1.319, 4.074, 12.585], [-5.7, 4.104, 12.576], [-2.84, 2.727, 12.59], [-1.551, 5.436, 12.594], [-4.947, 8.937, 14.053], [0.547, 6.179, 14.05], [-3.605, 11.706, 14.05], [-0.781, 10.308, 14.049], [-2.176, 7.55, 14.054], [-3.619, 4.777, 14.07], [-0.776, 3.388, 14.07], [1.939, 8.924, 14.081], [-6.355, 6.16, 14.086], [-2.887, 9.63, 15.484], [-0.118, 8.239, 15.473], [2.648, 6.851, 15.499], [-4.274, 6.86, 15.474], [-1.506, 5.471, 15.512], [1.268, 4.091, 15.514], [-5.669, 4.081, 15.519], [-2.886, 2.699, 15.503], [-0.123, 1.312, 15.481], [-3.598, 11.719, 16.957], [-0.813, 10.33, 16.942], [1.984, 8.922, 16.955], [-4.974, 8.941, 16.948], [-2.204, 7.557, 16.935], [0.595, 6.16, 16.953], [-6.363, 6.155, 16.955], [-3.605, 4.773, 16.951], [-0.796, 3.374, 16.953], [-2.899, 9.644, 18.366], [-0.102, 8.247, 18.368], [2.661, 6.86, 18.45], [-4.287, 6.854, 18.38], [-1.503, 5.459, 18.374], [1.269, 4.074, 18.428], [-5.675, 4.093, 18.451], [-2.88, 2.696, 18.39], [-0.114, 1.317, 18.453]]}}], "notes_on_the_results": {"notes": ["in cell 1 the two interfaces together are rich in the semiconductor's anions, as the search could choose among a face's endings and add atoms; a real contact with fewer to draw on could have another barrier", "at electron barriers under 0.17 eV the Fermi level is inside r²SCAN's own conduction band, whose electrons may hold the barrier up", "in 1 of its 4 cells the two crystals have mixed, so the interface isn't abrupt: the barrier there is that of the mixed layer found, and not of the contact's own crystal and face, and the interface energy includes the heat of that reaction, as far as this thin cell and short search let it go", "the search could add or remove atoms at the chemical potentials given, as if from a reservoir, and the interface energy includes what that gained; had the two crystals been their only source, with pure elements left over or the alloy's proportions shifted, the same cells would give 1.78 J/m², or less if those elements reacted in turn", "along (001) this ordered alloy is a stack of pure planes, and the search tried only three of each face's four endings, so which parent compound's layer meets the contact, and a surplus of up to a plane, may come from that limit or from only a slight preference", "the calculated gap is 0.2 to 0.4 eV narrower than the measured one"]}, "run_times": ["structure search with the learned potential PET-MAD, 4 runs (105 to 166 atoms): 454 to 814 s each on 16 vCPUs (AMD EPYC).", "r²SCAN relaxation in our DFT code, 4 runs (105 to 166 atoms): 104 to 260 s each on 16 vCPUs (AMD EPYC).", "r²SCAN single point in our DFT code (166 atoms): 646 s on 60 vCPUs (Intel Xeon).", "r²SCAN single point in our DFT code, 3 runs (105 to 150 atoms): 183 to 399 s each on 16 vCPUs (AMD EPYC, Intel Xeon)."]}